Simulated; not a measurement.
{"formula": "RbK6O2", "space_group": "Ibam", "property": "Bader charges", "method": {"name": "r²SCAN+rVV10, with Bader's analysis of the density", "program": "our DFT code", "known_error": "In our tests on over 100 crystals, our DFT code's and VASP's mean charges of an element differed by 0.01 e in the median, and by about 0.3 e at most, in perchlorates, where our DFT code's match a calculation with all the electrons."}, "notes": ["Sites are numbered by element in the order of the structure's list, and are given only where an element's atoms differ by 0.05 e or more.", "A Bader charge is not an oxidation state: in a salt it's usually smaller, and in an alloy it also counts how the atoms share the space.", "Our own script averages the atoms' charges, and gives any maximum of the density on a bond between two like atoms of a non-metal or metalloid to those atoms."], "caution": "Some of these results are doubtful; see the notes after them.", "structure": {"cell": {"a": 6.963, "b": 15.997, "c": 17.145}, "sites": [["Rb", "4a", 0, 0, 0.25], ["K", "8j", 0.0435, 0.1338, 0], ["K", "16k", 0.0406, 0.3114, 0.0962], ["O", "8j", 0.2085, 0.7506, 0]], "relaxed_in": "r²SCAN+rVV10", "starting_structure": "a calculated one from the Alexandria database"}, "values": {"mean_charges_e": null}, "ground_state": {"method": "r²SCAN+rVV10", "program": "our DFT code", "energy_above_hull_meV_per_atom": 51, "magnetic_order": "ferromagnetic", "kind_of_order_is_decided_in_this_method": false}, "notes_on_the_results": {"notes": ["A run for this analysis departs from the ground state's: a moment differs by 0.72 μB. So one of the two isn't converged, or they are in different states. For that reason its figures, which follow, don't count as the crystal's values.", "Bader charges, in e, as each element's mean: Rb −0.94, K +0.66 and O −1.51.", "Where an element's atoms differ, their charges by site are: K1 +0.62 and K2 +0.68.", "The atoms' regions have mean volumes, in Å³, of: Rb 200.9, K 37.8 and O 24.8.", "The remaining notes are on the crystal's structure and ground state.", "The magnetic order is undecided, since a rougher run with opposed spins, which are slight within the atomic spheres, ended near or below parallel spins and wasn't followed up. DFT often gives a metal weak moments that the real one lacks, so this one's may not be real."]}, "run_times": {"this_property": ["Our DFT code, r²SCAN+rVV10 single point with Bader charges, 2 runs (18 atoms, 135 k-points, spin-polarised): 8.7 to 14 min each on 16 vCPUs."]}}